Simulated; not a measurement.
{"material": "PtSn₂ on diamond(001)", "family": "contacts to diamond", "design": {"semiconductor": "diamond", "face": "(001)", "contact": "PtSn2", "termination": null}, "name": "PtSn₂ on diamond(001)", "semiconductor": "diamond", "semiconductor_face": "(001)", "contact": "PtSn2", "contact_structure": "relaxed from COD 1539835", "contact_space_group": "Fm-3m", "spin": "none, so any magnetic order is left out", "terminating_element": null, "segregated_element": null, "method": "Periodic cells of alternating semiconductor and contact, each with two interfaces and its own orientation of the contact, which takes the strain. The learned potential PET-MAD chose each cell's endings and arrangement. Our DFT code then relaxed all but the semiconductor's middle in r²SCAN (PAW, 480 eV). A barrier joins r²SCAN's Fermi level to the bulk's HSE06 band edges through the electrostatic potential in that middle, with spin–orbit coupling in the valence edge. It and the interface energy are means of the cell's two interfaces. The interface energy is against the bulk semiconductor and the strained contact, whose strain energy is the learned potential's, at the chemical potentials given, which are in the middle of any range that is left free, and against the pure element for any added atoms. That with no reservoir has each cell at the potentials that favour it least, of those that the two crystals allow. A relaxation has settled once its forces are under 0.12 eV/Å and the next step promises under 0.03 eV, or once they are under 0.35 eV/Å and two steps have gained under 0.03 eV.", "check_against_measurements": {"summary": "This method failed its comparison with measurements on such contacts. Against published hole barriers of 38 contacts on bare or terminated diamond, it was 0.62 eV off (root mean square), and 0.31 eV too high on average. The difference between two contacts or terminations was 0.66 eV off, which ties with the 0.67 eV of predicting none. Compounds and interface energies are unchecked. That comparison came before terminated faces were made to keep their order, and a rerun of most of those cases was no better. The calculated gap is 5.30 eV, against a measured 5.47 (as quoted by Baumann and Nemanich, Journal of Applied Physics 83, 2072, 1998). So these values are this method's, and aren't known to be a real contact's.", "properties": {}}, "notes": ["with one cell, the barrier is that of the arrangement found, and another search could give a different one", "every interface is clean and at 0 K; the search lets the outer 3 to 4 Å of each crystal mix, which for a reactive metal can take up most or all of the contact, as that may be only 11 Å thick", "the search is short and can miss the lowest arrangement, and the barriers have no image lowering or band bending", "the k-mesh is shifted to leave out the zone's centre, so states at a band's very edge aren't sampled; a negative barrier means that the Fermi level lies in the band, and its size is rough", "VASP supplied the band edges' small steps from the k-mesh to the true extrema, and the spin–orbit shift"], "electron_barrier_eV": 4.5, "hole_barrier_eV": 0.8, "hse06_band_gap_eV": 5.3, "interface_energy_J_per_m2": 4.33, "interface_energy_with_no_reservoir_J_per_m2": 4.44, "values_are": "means over the cells", "cells_without_a_result": 0, "barrier_standard_error_eV": 0.14, "barrier_standard_error_is": "from the 0.14 eV by which such a contact's cells usually scatter", "chemical_potentials_against_the_elements_eV": {"C": 0.0, "Pt": -0.78, "Sn": -0.39}, "cells": [{"contact_face": "(110)", "contact_strains_percent": [0.9, -4.8], "area_angstrom2": 57.1, "formula": "C176Pt13Sn24", "electron_barrier_eV": 4.5, "hole_barrier_eV": 0.8, "interface_energy_J_per_m2": 4.33, "k_mesh": [4, 4, 1], "largest_force_eV_per_angstrom": 0.145, "relaxation_settled": true, "thickest_mixed_layer_angstrom": 0.0, "contact_atoms": 37, "contact_atoms_over_3.6_angstrom_from_the_semiconductors": 24, "structure_from_the_learned_potential": {"lattice_angstrom": [[-7.553, 0.0, 0.0], [-2.518, -7.553, 0.0], [1.39, 2.538, 32.333]], "species": ["Sn", "Sn", "Pt", "Sn", "Sn", "Pt", "Sn", "Pt", "Sn", "Pt", "Sn", "Pt", "Sn", "C", "C", "C", "C", "C", "C", "C", "C", "C", "C", "C", "C", "C", "C", "C", "C", "C", "C", "C", "C", "C", "C", "C", "C", "C", "C", "C", "C", "C", "C", "C", "C", "C", "C", "C", "C", "C", "C", "C", "C", "C", "C", "C", "C", "C", "C", "C", "C", "C", "C", "C", "C", "C", "C", "C", "C", "C", "C", "C", "C", "C", "C", "C", "C", "C", "C", "C", "C", "C", "C", "C", "C", "C", "C", "C", "C", "C", "C", "C", "C", "C", "C", "C", "C", "C", "C", "C", "C", "C", "C", "C", "C", "C", "C", "C", "C", "C", "C", "C", "C", "C", "C", "C", "C", "C", "C", "C", "C", "C", "C", "C", "C", "C", "C", "C", "C", "C", "C", "C", "C", "C", "C", "C", "C", "C", "C", "C", "C", "C", "C", "C", "C", "C", "C", "C", "C", "C", "C", "C", "C", "C", "C", "C", "C", "C", "C", "C", "C", "C", "C", "C", "C", "C", "C", "C", "C", "C", "C", "C", "C", "C", "C", "C", "C", "C", "C", "C", "C", "C", "C", "C", "C", "C", "C", "C", "C", "Sn", "Sn", "Pt", "Sn", "Pt", "Sn", "Pt", "Sn", "Sn", "Sn", "Pt", "Sn", "Pt", "Pt", "Sn", "Sn", "Sn", "Sn", "Pt", "Pt", "Sn", "Sn", "Sn", "Sn"], "cartesian_positions_angstrom": [[-6.186, -6.84, -14.141], [-6.242, -1.217, -14.065], [-3.639, -2.072, -14.159], [-3.81, -4.781, -13.956], [-8.61, -3.132, -13.854], [-8.745, -5.877, -13.953], [-2.58, -6.931, -11.884], [-5.04, -6.018, -11.829], [-2.55, -1.232, -11.768], [-5.072, -1.545, -11.661], [-7.568, -5.349, -11.427], [-7.686, -2.087, -11.412], [-4.78, -3.806, -10.543], [-7.828, -3.711, -9.919], [-5.031, -6.739, -9.699], [-5.044, -0.822, -9.7], [-2.502, -6.821, -9.668], [-7.564, -6.771, -9.657], [-7.566, -0.886, -9.634], [-2.518, -0.783, -9.633], [-6.47, -3.77, -9.054], [-3.315, -3.77, -8.927], [-3.751, -6.406, -8.897], [-1.479, -3.767, -8.89], [-6.302, -6.396, -8.886], [-8.818, -6.424, -8.872], [-3.761, -1.148, -8.87], [-6.3, -1.179, -8.864], [-1.28, -1.168, -8.836], [-6.32, -5.043, -8.121], [-6.309, -2.52, -8.104], [-3.696, -5.052, -8.088], [-3.699, -2.501, -8.072], [-8.843, -5.073, -8.044], [-1.29, -2.491, -8.018], [-3.779, 0.007, -7.882], [-6.294, -0.021, -7.873], [-3.775, -7.551, -7.876], [-5.024, -5.012, -7.208], [-5.021, -2.541, -7.197], [-7.554, -5.051, -7.169], [-7.556, -2.515, -7.154], [-2.506, -5.075, -7.11], [-2.503, -2.476, -7.098], [-5.034, -7.538, -7.038], [-5.033, -0.005, -7.041], [-7.556, -0.008, -7.032], [-5.027, -3.777, -6.291], [-7.552, -3.783, -6.274], [-2.519, -3.777, -6.242], [-5.029, -1.283, -6.227], [-5.035, -6.263, -6.234], [-7.557, -6.286, -6.216], [-7.55, -1.279, -6.209], [-2.519, -6.299, -6.184], [-2.509, -1.252, -6.182], [-6.289, -3.778, -5.377], [-3.779, -3.776, -5.361], [-8.807, -3.776, -5.356], [-6.294, -6.27, -5.343], [-6.289, -1.278, -5.338], [-3.777, -1.272, -5.326], [-3.789, -6.278, -5.324], [-1.246, -1.264, -5.316], [-8.804, -6.283, -5.321], [-6.296, -7.548, -4.452], [-6.292, -5.028, -4.46], [-3.779, -5.026, -4.45], [-1.257, -2.519, -4.448], [-3.781, -2.524, -4.448], [-6.292, -2.523, -4.46], [-8.811, -5.031, -4.447], [-6.292, -0.003, -4.448], [-1.258, 0.003, -4.44], [-2.518, -5.036, -3.561], [-2.518, -2.518, -3.561], [-7.553, -5.036, -3.561], [-7.553, -2.518, -3.561], [-7.553, 0.0, -3.561], [-5.036, -5.036, -3.561], [-5.036, -2.518, -3.561], [-5.036, 0.0, -3.561], [-2.518, 0.0, -3.561], [-2.518, -3.777, -2.67], [-2.518, -1.259, -2.67], [-7.553, -3.777, -2.67], [-7.553, -1.259, -2.67], [-2.518, -6.294, -2.67], [-5.036, -3.777, -2.67], [-5.036, -1.259, -2.67], [-7.553, -6.294, -2.67], [-5.036, -6.294, -2.67], [-8.812, -6.294, -1.78], [-1.259, -3.777, -1.78], [-6.294, -6.294, -1.78], [-6.294, -3.777, -1.78], [-6.294, -1.259, -1.78], [-3.777, -6.294, -1.78], [-3.777, -3.777, -1.78], [-3.777, -1.259, -1.78], [-1.259, -1.259, -1.78], [-8.812, -5.036, -0.89], [-1.259, -2.518, -0.89], [-6.294, -5.036, -0.89], [-6.294, -2.518, -0.89], [-6.294, 0.0, -0.89], [-3.777, -5.036, -0.89], [-3.777, -2.518, -0.89], [-3.777, 0.0, -0.89], [-1.259, 0.0, -0.89], [-7.553, -7.553, 0.0], [-7.553, -5.036, 0.0], [-5.036, -7.553, 0.0], [-5.036, -5.036, 0.0], [-5.036, -2.518, 0.0], [-2.518, -7.553, 0.0], [-2.518, -5.036, 0.0], [-2.518, -2.518, 0.0], [-7.553, -2.518, 0.0], [-7.553, -6.294, 0.89], [-7.553, -3.777, 0.89], [-5.036, -6.294, 0.89], [-5.036, -3.777, 0.89], [-5.036, -1.259, 0.89], [-2.518, -6.294, 0.89], [-2.518, -3.777, 0.89], [-2.518, -1.259, 0.89], [-7.553, -1.259, 0.89], [-3.777, -1.259, 1.78], [-6.294, -6.294, 1.78], [-1.259, -1.259, 1.78], [-3.777, -6.294, 1.78], [-3.777, -3.777, 1.78], [-6.294, -1.259, 1.78], [-8.812, -6.294, 1.78], [-8.812, -3.777, 1.78], [-6.294, -3.777, 1.78], [-6.294, -7.553, 2.67], [-6.294, -5.036, 2.67], [-3.777, -7.553, 2.67], [-3.777, -5.036, 2.67], [-3.777, -2.518, 2.67], [-8.812, -7.553, 2.67], [-8.812, -5.036, 2.67], [-1.259, -2.518, 2.67], [-6.294, -2.518, 2.67], [-2.518, -2.518, 3.561], [-2.518, 0.0, 3.561], [-7.553, -2.518, 3.561], [-2.518, -7.553, 3.561], [-2.518, -5.036, 3.561], [-5.036, -2.518, 3.561], [-7.553, -7.553, 3.561], [-7.553, -5.036, 3.561], [-5.036, -5.036, 3.561], [-5.038, -1.256, 4.386], [-2.519, -1.253, 4.386], [-7.559, -1.26, 4.387], [-2.51, -3.748, 4.44], [-2.506, -6.328, 4.467], [-7.559, -3.769, 4.475], [-7.559, -6.304, 4.493], [-5.031, -3.803, 4.503], [-5.025, -6.276, 4.528], [-3.778, -1.243, 5.22], [-6.3, -1.269, 5.219], [-1.264, -1.247, 5.232], [-1.295, -3.755, 5.357], [-3.712, -3.772, 5.394], [-8.837, -6.324, 5.392], [-6.317, -3.78, 5.418], [-3.708, -6.295, 5.442], [-6.32, -6.294, 5.448], [-1.27, -2.429, 6.187], [-3.767, -2.418, 6.188], [-6.293, -2.446, 6.187], [-6.306, -0.136, 6.224], [-3.785, -0.107, 6.232], [-1.244, -0.104, 6.248], [-9.02, -5.023, 6.243], [-3.364, -5.009, 6.281], [-6.475, -5.017, 6.376], [-5.036, -2.1, 6.949], [-2.525, -2.049, 6.978], [-7.549, -2.144, 6.982], [-7.543, -0.522, 7.013], [-5.052, -0.518, 7.015], [-2.52, -0.429, 7.054], [-7.814, -4.963, 7.262], [-4.84, -4.768, 7.949], [-7.544, -6.622, 8.722], [-7.559, -3.31, 8.774], [-2.616, -2.588, 9.079], [-5.028, -7.238, 9.122], [-7.641, -0.634, 9.215], [-8.658, -7.15, 11.178], [-6.066, -2.556, 11.116], [-8.484, -4.406, 11.18], [-3.731, -6.024, 11.227], [-3.465, -3.321, 11.467], [-3.589, -0.533, 11.448], [-4.759, -7.055, 13.64], [-7.27, -3.308, 13.589], [-7.249, -0.512, 13.52], [-4.734, -4.267, 13.704], [-2.234, -2.341, 13.675], [-7.356, -6.091, 13.614], [-8.548, -7.099, 15.943], [-3.508, -3.284, 15.976], [-3.479, -0.509, 15.898], [-8.516, -4.247, 16.013], [-6.104, -2.316, 15.975], [-3.507, -6.146, 15.956]]}, "structure_relaxed_in_r2scan": {"lattice_angstrom": [[-7.553, 0.0, 0.0], [-2.518, -7.553, 0.0], [1.282, 2.455, 32.412]], "species": ["Sn", "Sn", "Pt", "Sn", "Sn", "Pt", "Sn", "Pt", "Sn", "Pt", "Sn", "Pt", "Sn", "C", "C", "C", "C", "C", "C", "C", "C", "C", "C", "C", "C", "C", "C", "C", "C", "C", "C", "C", "C", "C", "C", "C", "C", "C", "C", "C", "C", "C", "C", "C", "C", "C", "C", "C", "C", "C", "C", "C", "C", "C", "C", "C", "C", "C", "C", "C", "C", "C", "C", "C", "C", "C", "C", "C", "C", "C", "C", "C", "C", "C", "C", "C", "C", "C", "C", "C", "C", "C", "C", "C", "C", "C", "C", "C", "C", "C", "C", "C", "C", "C", "C", "C", "C", "C", "C", "C", "C", "C", "C", "C", "C", "C", "C", "C", "C", "C", "C", "C", "C", "C", "C", "C", "C", "C", "C", "C", "C", "C", "C", "C", "C", "C", "C", "C", "C", "C", "C", "C", "C", "C", "C", "C", "C", "C", "C", "C", "C", "C", "C", "C", "C", "C", "C", "C", "C", "C", "C", "C", "C", "C", "C", "C", "C", "C", "C", "C", "C", "C", "C", "C", "C", "C", "C", "C", "C", "C", "C", "C", "C", "C", "C", "C", "C", "C", "C", "C", "C", "C", "C", "C", "C", "C", "C", "C", "C", "Sn", "Sn", "Pt", "Sn", "Pt", "Sn", "Pt", "Sn", "Sn", "Sn", "Pt", "Sn", "Pt", "Pt", "Sn", "Sn", "Sn", "Sn", "Pt", "Pt", "Sn", "Sn", "Sn", "Sn"], "cartesian_positions_angstrom": [[-6.176, -6.74, -14.219], [-6.207, -1.1, -14.125], [-3.594, -2.0, -14.237], [-3.788, -4.72, -13.987], [-8.604, -3.005, -13.917], [-8.74, -5.742, -14.036], [-2.528, -6.881, -11.913], [-5.006, -5.999, -11.877], [-2.573, -1.198, -11.789], [-5.112, -1.468, -11.697], [-7.544, -5.351, -11.45], [-7.698, -2.11, -11.374], [-4.791, -3.758, -10.556], [-7.847, -3.693, -9.907], [-5.035, -6.726, -9.72], [-5.046, -0.826, -9.704], [-2.504, -6.812, -9.69], [-7.571, -6.756, -9.676], [-7.569, -0.887, -9.625], [-2.52, -0.803, -9.65], [-6.48, -3.76, -9.053], [-3.309, -3.766, -8.947], [-3.759, -6.39, -8.918], [-1.487, -3.768, -8.892], [-6.303, -6.388, -8.904], [-8.823, -6.412, -8.884], [-3.769, -1.159, -8.876], [-6.3, -1.182, -8.865], [-1.277, -1.174, -8.842], [-6.331, -5.044, -8.129], [-6.319, -2.512, -8.104], [-3.7, -5.049, -8.105], [-3.704, -2.501, -8.083], [-8.84, -5.072, -8.05], [-1.294, -2.486, -8.021], [-3.78, 0.006, -7.896], [-6.298, -0.012, -7.881], [-3.78, -7.544, -7.887], [-5.028, -5.011, -7.222], [-5.024, -2.54, -7.207], [-7.561, -5.044, -7.171], [-7.562, -2.515, -7.155], [-2.509, -5.075, -7.124], [-2.511, -2.476, -7.106], [-5.039, -7.538, -7.047], [-5.036, -0.003, -7.047], [-7.556, -0.004, -7.037], [-5.029, -3.776, -6.295], [-7.555, -3.779, -6.268], [-2.521, -3.776, -6.249], [-5.031, -1.284, -6.229], [-5.035, -6.262, -6.237], [-7.555, -6.281, -6.216], [-7.556, -1.276, -6.206], [-2.517, -6.291, -6.194], [-2.518, -1.253, -6.19], [-6.29, -3.781, -5.375], [-3.78, -3.78, -5.363], [-8.813, -3.777, -5.357], [-6.293, -6.269, -5.341], [-6.291, -1.279, -5.334], [-3.78, -1.268, -5.326], [-3.781, -6.276, -5.332], [-1.258, -1.266, -5.318], [-8.808, -6.283, -5.323], [-6.297, -7.546, -4.451], [-6.293, -5.027, -4.456], [-3.78, -5.03, -4.451], [-1.258, -2.522, -4.447], [-3.779, -2.523, -4.452], [-6.292, -2.528, -4.457], [-8.81, -5.029, -4.448], [-6.29, -0.001, -4.448], [-1.261, 0.005, -4.445], [-2.518, -5.036, -3.561], [-2.518, -2.518, -3.561], [-7.553, -5.036, -3.561], [-7.553, -2.518, -3.561], [-7.553, 0.0, -3.561], [-5.036, -5.036, -3.561], [-5.036, -2.518, -3.561], [-5.036, 0.0, -3.561], [-2.518, 0.0, -3.561], [-2.518, -3.777, -2.67], [-2.518, -1.259, -2.67], [-7.553, -3.777, -2.67], [-7.553, -1.259, -2.67], [-2.518, -6.294, -2.67], [-5.036, -3.777, -2.67], [-5.036, -1.259, -2.67], [-7.553, -6.294, -2.67], [-5.036, -6.294, -2.67], [-8.812, -6.294, -1.78], [-1.259, -3.777, -1.78], [-6.294, -6.294, -1.78], [-6.294, -3.777, -1.78], [-6.294, -1.259, -1.78], [-3.777, -6.294, -1.78], [-3.777, -3.777, -1.78], [-3.777, -1.259, -1.78], [-1.259, -1.259, -1.78], [-8.812, -5.036, -0.89], [-1.259, -2.518, -0.89], [-6.294, -5.036, -0.89], [-6.294, -2.518, -0.89], [-6.294, 0.0, -0.89], [-3.777, -5.036, -0.89], [-3.777, -2.518, -0.89], [-3.777, 0.0, -0.89], [-1.259, 0.0, -0.89], [-7.553, -7.553, 0.0], [-7.553, -5.036, 0.0], [-5.036, -7.553, 0.0], [-5.036, -5.036, 0.0], [-5.036, -2.518, 0.0], [-2.518, -7.553, 0.0], [-2.518, -5.036, 0.0], [-2.518, -2.518, 0.0], [-7.553, -2.518, 0.0], [-7.553, -6.294, 0.89], [-7.553, -3.777, 0.89], [-5.036, -6.294, 0.89], [-5.036, -3.777, 0.89], [-5.036, -1.259, 0.89], [-2.518, -6.294, 0.89], [-2.518, -3.777, 0.89], [-2.518, -1.259, 0.89], [-7.553, -1.259, 0.89], [-3.777, -1.259, 1.78], [-6.294, -6.294, 1.78], [-1.259, -1.259, 1.78], [-3.777, -6.294, 1.78], [-3.777, -3.777, 1.78], [-6.294, -1.259, 1.78], [-8.812, -6.294, 1.78], [-8.812, -3.777, 1.78], [-6.294, -3.777, 1.78], [-6.294, -7.553, 2.67], [-6.294, -5.036, 2.67], [-3.777, -7.553, 2.67], [-3.777, -5.036, 2.67], [-3.777, -2.518, 2.67], [-8.812, -7.553, 2.67], [-8.812, -5.036, 2.67], [-1.259, -2.518, 2.67], [-6.294, -2.518, 2.67], [-2.518, -2.518, 3.561], [-2.518, 0.0, 3.561], [-7.553, -2.518, 3.561], [-2.518, -7.553, 3.561], [-2.518, -5.036, 3.561], [-5.036, -2.518, 3.561], [-7.553, -7.553, 3.561], [-7.553, -5.036, 3.561], [-5.036, -5.036, 3.561], [-5.036, -1.258, 4.389], [-2.518, -1.251, 4.391], [-7.557, -1.26, 4.391], [-2.511, -3.747, 4.438], [-2.509, -6.328, 4.468], [-7.565, -3.774, 4.473], [-7.563, -6.301, 4.498], [-5.029, -3.802, 4.506], [-5.031, -6.274, 4.534], [-3.774, -1.248, 5.225], [-6.299, -1.272, 5.221], [-1.264, -1.25, 5.238], [-1.293, -3.756, 5.356], [-3.708, -3.767, 5.393], [-8.836, -6.326, 5.397], [-6.324, -3.781, 5.41], [-3.712, -6.3, 5.442], [-6.33, -6.298, 5.455], [-1.271, -2.441, 6.187], [-3.765, -2.43, 6.186], [-6.298, -2.461, 6.186], [-6.3, -0.134, 6.227], [-3.782, -0.103, 6.238], [-1.246, -0.093, 6.256], [-9.032, -5.019, 6.236], [-3.347, -5.012, 6.279], [-6.474, -5.009, 6.374], [-5.031, -2.12, 6.962], [-2.526, -2.068, 6.98], [-7.556, -2.151, 6.972], [-7.54, -0.513, 7.024], [-5.044, -0.518, 7.028], [-2.523, -0.427, 7.056], [-7.828, -4.949, 7.249], [-4.842, -4.751, 7.926], [-7.55, -6.612, 8.731], [-7.608, -3.305, 8.754], [-2.649, -2.485, 9.101], [-5.028, -7.22, 9.154], [-7.609, -0.575, 9.223], [-8.705, -7.027, 11.269], [-6.146, -2.506, 11.124], [-8.568, -4.299, 11.23], [-3.773, -5.99, 11.255], [-3.561, -3.266, 11.479], [-3.654, -0.472, 11.47], [-4.811, -7.04, 13.694], [-7.347, -3.272, 13.684], [-7.316, -0.487, 13.549], [-4.815, -4.254, 13.708], [-2.306, -2.306, 13.679], [-7.411, -6.056, 13.624], [-8.6, -7.07, 15.925], [-3.577, -3.269, 15.968], [-3.545, -0.508, 15.933], [-8.602, -4.22, 16.046], [-6.171, -2.289, 16.025], [-3.563, -6.123, 15.984]]}}], "notes_on_the_results": {"notes": ["the search could add or remove atoms at the chemical potentials given, as if from a reservoir, and the interface energy includes what that gained; had the two crystals been their only source, with pure elements left over, the same cells would give 4.44 J/m², or less if those elements reacted in turn"]}, "run_times": ["structure search with the learned potential PET-MAD (213 atoms): 1,958 s on 16 vCPUs (AMD EPYC).", "r²SCAN relaxation in our DFT code (213 atoms): 258 s on 16 vCPUs (AMD EPYC).", "r²SCAN single point in our DFT code (213 atoms): 568 s on 16 vCPUs (Intel Xeon)."]}